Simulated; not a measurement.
{"formula": "Sr2AlNbO6", "space_group": "Fm-3m", "property": "relaxed structure and ground state", "method": {"name": "r²SCANh", "program": "dft", "in_general": "The crystal is relaxed with density functional theory in a plane-wave PAW code, using r²SCANh, a hybrid of r²SCAN with a tenth of exact exchange, with spin. DFT starts from a learned potential's guess (PET-MAD or PET-OMat) where that lies near the starting structure, and from the starting structure too where the guess goes far. A few collinear magnetic orders are tried wherever a moment survives, and the relaxation keeps the starting symmetry unless such an order lowers it. All this is at 0 K, for perfectly ordered crystals, without zero-point energy, spin–orbit coupling, a Hubbard U or long-range dispersion forces. Here r²SCAN relaxes each crystal first and searches its magnetic orders. r²SCANh then relaxes it again on a coarser k-mesh, and its energy is corrected to the usual mesh by the change that r²SCAN shows between the two. That leaves an error of about 2 meV per atom in an insulator, and up to 20 in a metal. Where both functionals give a crystal no moments and a gap of over 0.15 eV, and r²SCAN shows that the coarser mesh displaces its structure, that is corrected in the same way."}, "values": {"volume_Å3_per_atom": 11.72, "density_g_per_cm3": 5.54, "formation_energy_eV_per_atom": -3.31, "band_gap_eV": 4.37, "least_direct_gap_eV": 4.37, "magnetic_order": "none"}, "structure": {"cell": {"a": 7.768}, "sites": [["Sr", "8c", 0.25, 0.25, 0.25], ["Al", "4a", 0, 0, 0], ["Nb", "4b", 0.5, 0.5, 0.5], ["O", "24e", 0.2457, 0, 0]], "relaxed_in": "r²SCANh", "starting_structure": "a calculated one from the Materials Cloud three-dimensional crystals database, as copied in the data set Massive Atomic Diversity", "before_relaxation": {"space_group": "Fm-3m", "cell": {"a": 7.768}, "sites": [["Sr", "8c", 0.25, 0.25, 0.25], ["Al", "4a", 0, 0, 0], ["Nb", "4b", 0.5, 0.5, 0.5], ["O", "24e", 0.2455, 0, 0]]}}, "notes_on_the_results": {"notes": ["Relaxed Sr₂AlNbO₆: space group Fm-3m, 10 atoms in the primitive cell, 11.72 Å³ per atom, 5.54 g/cm³", "Neighbours: Sr has 12 O at 2.75 Å [SrO₁₂ cuboctahedron]. Al has 6 O at 1.91 Å [AlO₆ octahedron]. Nb has 6 O at 1.98 Å [NbO₆ octahedron]. O has 1 Al at 1.91 Å, 1 Nb at 1.98 Å (Al–O–Nb 180°) and 4 Sr at 2.75 Å. The shortest Sr–Al distance is 3.36 Å, Sr–Nb 3.36 Å, Sr–Sr 3.88 Å and Al–Nb 3.88 Å.", "Formation energy: −3.310 eV per atom, from fcc Sr (space group Fm-3m, ferromagnetic in the lowest state that our search found in r²SCANh, unlike the real metal; the moments lower it by about 15 meV per atom), fcc Al (space group Fm-3m), bcc Nb (space group Im-3m) and O₂ molecules.", "Magnetism: no moments.", "r²SCAN had relaxed the crystal to 11.81 Å³ per atom.", "Band gap (r²SCANh): 4.37 eV, direct, at Γ. On this structure r²SCAN's gap is 3.54 eV, and direct."]}, "run_times": {"this_calculation": ["r²SCAN single point, 4 runs (10 atoms): from 3 s to 5 s (both of those: 7×7×7 k-mesh) on 4 vCPUs, summing to 15 s.", "r²SCAN relaxation (10 atoms, 4×4×4 k-mesh, 4 steps): 4 s on 4 vCPUs (Intel Xeon 6975P-C).", "r²SCANh relaxation (10 atoms, 3×3×3 k-mesh, 5 steps): 38 s on 16 vCPUs (AMD EPYC).", "r²SCAN single point with band energies, 2 runs (10 atoms, 5×5×5 k-mesh): 3 s (bands at 2 k-points) and 4 s (bands at 32 k-points) on 4 vCPUs (AMD EPYC).", "r²SCANh single point (10 atoms, 4×4×4 k-mesh): 10 s on 16 vCPUs (Intel Xeon).", "Together these used 15 vCPU-minutes."]}}